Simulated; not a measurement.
{"formula": "Cs(H3PO4)(H2PO4)", "space_group": "P2_1/c", "property": "effective masses", "method": {"name": "r²SCAN without spin–orbit coupling or phonons, as the bare bands' conductivity masses, averaged over each edge's carriers at 300 K", "program": "The DFT code and BoltzTraP2 26.3.1", "known_error": "We have no test on bands as narrow as its holes', whose masses depend strongly on the functional, and whose real carriers often hop as small polarons, while in our tests the electrons' masses of 12 semiconductors were 8% off HSE06's."}, "notes": ["A carrier's mass is the harmonic mean over directions.", "The distance to the next band is the least at one k-point, among the states within 0.1 eV of the edge.", "A density-of-states mass gives the effective density of states at 300 K, and can lie under the conductivity mass where a band isn't parabolic.", "Values are capped at 50 mₑ. A heavier mass is only rough, and the interpolation's noise can make it far too light.", "Coordinates of k are in the reciprocal axes of the conventional cell.", "The remaining notes are on the crystal's structure and ground state.", "The gap in r²SCAN is typically 20 to 30% too narrow, by our tests."], "caution": "The crystal's structure or ground state is in some doubt; see the notes after the results.", "structure": {"cell": {"a": 10.891, "b": 7.775, "c": 9.516, "beta": 96.22}, "sites": [["Cs", "4e", 0.2332, 0.1794, 0.0516], ["H", "4e", 0.0593, 0.5109, 0.84], ["H", "4e", 0.0968, 0.7335, 0.5241], ["H", "4e", 0.2637, 0.5511, 0.2044], ["H", "4e", 0.4244, 0.703, 0.464], ["H", "4e", 0.4299, 0.5134, 0.8288], ["P", "4e", 0.0722, 0.6875, 0.2409], ["P", "4e", 0.4396, 0.6975, 0.1791], ["O", "4e", 0.0592, 0.1172, 0.3172], ["O", "4e", 0.0609, 0.7026, 0.8702], ["O", "4e", 0.1127, 0.6877, 0.6239], ["O", "4e", 0.1611, 0.5376, 0.2664], ["O", "4e", 0.3472, 0.5489, 0.1501], ["O", "4e", 0.4214, 0.6592, 0.5639], ["O", "4e", 0.4322, 0.7143, 0.8188], ["O", "4e", 0.4301, 0.1167, 0.3344]], "relaxed_in": "r²SCAN", "starting_structure": "a calculated one from the Materials Cloud three-dimensional crystals database, as copied in the data set Massive Atomic Diversity"}, "values": {"electron_mass_mₑ": 0.51, "electron_masses_by_direction_mₑ": {"at 10° from [101]": 0.52, "across that direction": 0.51}, "electron_density_of_states_mass_mₑ": 0.51, "effective_density_of_conduction_states_at_300_K_per_cm3": 9e+18, "conduction_bottom_at": "Γ", "distance_to_the_next_conduction_band_eV": 1.18, "hole_mass_mₑ": 30, "hole_masses_by_direction_mₑ": {"along c": 19, "along b": 24, "normal to the bc plane": "over 50"}, "hole_density_of_states_mass_mₑ": 18, "effective_density_of_valence_states_at_300_K_per_cm3": 1.9e+21, "valence_top_at": "zone-boundary point k = (0.5, 0.5, −0.5)", "distance_to_the_next_valence_band_eV": 0.0}, "ground_state": {"method": "r²SCAN", "program": "dft", "energy_above_hull_meV_per_atom": 0, "magnetic_order": "none"}, "notes_on_the_results": {"notes": ["Holes, whose edge lies at the zone-boundary point k = (0.5, 0.5, −0.5): 19.1 mₑ along c, 23.5 along b and 290 normal to the bc plane, with a harmonic mean of 30.5. Their density-of-states mass, with all bands and valleys, is 17.8 mₑ. Two bands meet at the edge, to within 5 meV.", "The remaining notes are on the crystal's structure and ground state.", "Learned potentials relaxed some other structures of this formula and put them higher, and DFT didn't calculate them, so one may still be lower."]}, "run_times": {"this_property": ["r²SCAN single point with band energies, 5 runs (64 atoms, 18 k-points): from 32 s (bands at 25 k-points) to 1.9 min (bands at 320 k-points) on 16 vCPUs (AMD EPYC), summing to 6.5 min.", "BoltzTraP2, band interpolation and Boltzmann transport (64 atoms, 12 bands, 313 irreducible k-points): 3 s on 4 vCPUs (AMD EPYC).", "Together these used 1.7 vCPU-hours."]}}